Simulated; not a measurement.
{"formula": "LaMg3P3", "space_group": "P6_3/mmc", "property": "large polarons", "method": {"name": "r²SCAN, by Fröhlich's model and Feynman's solution of it, from the band masses, the Born charges and the vibrations at Γ", "program": "dft", "known_error": "In our tests on six simple semiconductors and halides, the electrons' coupling lay within 20% of the value that follows from measurements in five (listed by Devreese, arXiv:cond-mat/0004497) and was half of it in CuCl (whose measured phonon we took from memory), and holes, edges of d or f bands and compounds of Pb, Bi or Po weren't tested."}, "notes": ["The remaining notes are on the crystal's structure and ground state.", "The gap in r²SCAN is typically 20 to 30% too narrow, by our tests."], "caution": "Some of these results are doubtful; see the notes after them.", "structure": {"cell": {"a": 4.254, "c": 21.065}, "sites": [["La", "2a", 0, 0, 0], ["Mg", "2c", "1/3", "2/3", 0.25], ["Mg", "4f", "1/3", "2/3", 0.6322], ["P", "2d", "1/3", "2/3", 0.75], ["P", "4f", "1/3", "2/3", 0.0834]], "relaxed_in": "r²SCAN", "starting_structure": "a calculated one, made by putting other elements into a structure from the Materials Project or the Crystallography Open Database and relaxing it with the learned potential PET-OMat"}, "values": {"electron_frohlich_coupling": null, "electron_polaron_binding_meV": null, "electron_polaron_mass_m_e": null, "hole_frohlich_coupling": null, "hole_polaron_binding_meV": null, "hole_polaron_mass_m_e": null, "mean_longitudinal_polar_phonon_meV": null}, "ground_state": {"method": "r²SCAN", "program": "dft", "energy_above_hull_meV_per_atom": 19, "magnetic_order": "none"}, "notes_on_the_results": {"notes": ["A vibration at Γ is too near zero to tell whether the crystal would distort. It lies at 14i cm⁻¹, and its kinetic energy is 85% Mg and 14% P. The model can't be solved with that vibration. ε∞, which doesn't depend on the vibrations, is 8.18."]}, "run_times": {"this_property": ["r²SCAN DFPT Γ-point phonons, permittivity and Born charges with their ground state (14 atoms, 98 k-points, 200-point k-mesh for the density and further k-points of its own for the field's response): 65 s on 16 vCPUs (AMD EPYC).", "r²SCAN DFPT Γ-point phonons with their ground state (14 atoms, 200 k-points): 45 s on 16 vCPUs (AMD EPYC).", "r²SCAN single point with band energies (14 atoms, 54 k-points, bands at 49 k-points): 7 s on 16 vCPUs (AMD EPYC).", "r²SCAN single point with band energies (14 atoms, 54 k-points, bands at 42 k-points): 18 s on 4 vCPUs (AMD EPYC).", "Together these used 32 vCPU-minutes."]}}